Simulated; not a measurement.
{"material": "amorphous Ge₃₇Se₆₃", "family": "selector and phase-change alloys", "design": {"base": "Ge", "second": "Se", "second_percent": 63, "third": null, "third_percent": 0, "fourth": null, "fourth_percent": 0}, "nominal_atomic_percent": {"Ge": 37.0, "Se": 63.0}, "method": "One cell of this glass, which learned potentials quenched from the melt and DFT then relaxed. One cell's values scatter about the glass's. The melts were cooled under a load, which was chosen to bring six trial glasses near their measured densities. So fast a quench leaves more disorder than a real glass has, and the composition may really crystallise or unmix. VASP then calculated the cells in r²SCAN+rVV10 at one k-point, without spin. A cell counts as relaxed if no force is over 0.15 eV/Å. A learned potential proposes how the ions follow a strain or a field, and directions in which it slides are pinned. That can leave one cell's modulus a fifth too high. The moduli are Voigt's averages, an upper bound. Neighbours are counted within 0.4 Å of the sum of their covalent radii but not across four-membered rings, and their means are over the atoms. The mean bond length averages each kind of bond's median. The formation energy is from the elements' crystals and molecules, whose runs had their own cutoff and k-meshes, with no correction. The electrons' responses are plain r²SCAN's. The spectrum is of independent electrons on a finer mesh, with the empty bands raised by HSE06's shift. Tauc's line is fitted where α is 100,000 to 400,000 per cm. The index is at 1550 nm, from that spectrum alone. The index leaves out the defects' absorption, below the Tauc gap or under 0.25 eV in r²SCAN. A nearly gapless cell's index can be a fifth from the others'.", "check_against_measurements": {"summary": "Against measurements on chalcogenide films and glasses, this method's mean error, and its root-mean-square error in a change, were: density 3% low and 4% (32 cases, and 1 with no value); Young's modulus 14% low and 20% (32 cases); index 7% high and 11% (18 cases); dielectric constant κ 4% high and 24% (8 cases, and 2 with no value); Tauc gap 22% low and 29% (27 cases). Over amorphous materials of all sorts, they were 1% high and 2% for 50 bond lengths, and 1% high and 13% for 53 coordination numbers. Between like materials the Tauc gap did no better than predicting no change. There were too few cases to judge dielectric constant κ. No formation energy or thermal conductivity was compared.", "properties": {"density": {"bar": "met", "least_change_taken_as_resolved": "10%"}, "Young's modulus": {"bar": "missed, with an error in a change of 20%, against a bar of 13% and 44% for predicting no change", "least_change_taken_as_resolved": "22%"}, "refractive index": {"bar": "missed, with an error in a change of 11%, against a bar of 3.5% and 22% for predicting no change", "least_change_taken_as_resolved": "13%"}, "mean bond length": {"bar": "missed, with an error in a change of 2.7% among films, against a bar of 2% and 22% for predicting no change", "least_change_taken_as_resolved": "4%"}, "mean coordination number": {"bar": "missed, with an error in a change of 13% (15% among films), against a bar of 10% and 69% for predicting no change", "least_change_taken_as_resolved": "17%"}}, "failed": {"Tauc gap, between like materials": "an error in a change of 29%, against a bar of 9% and 24% for predicting no change"}}, "atoms_in_the_cell": {"Ge": 37, "Se": 63}, "density_g_per_cm3": 4.348, "youngs_modulus_gpa": 19.685, "mean_coordination": 2.72, "mean_bond_length_angstrom": 2.393, "formation_energy_ev_per_atom": -0.2, "bulk_modulus_gpa": 15.699, "shear_modulus_gpa": 7.624, "failures": [], "structure_from_the_learned_potential": {"cubic_cell_side_angstrom": 14.284, "positions_angstrom": {"Ge": [[12.931, 5.231, 13.31], [10.608, 8.234, 4.468], [8.611, 1.822, 6.635], [7.401, 6.284, 8.667], [1.747, 13.651, 9.705], [6.669, 2.941, 7.651], [7.609, 13.225, 6.526], [10.13, 9.382, 12.391], [1.806, 4.729, 11.709], [1.535, 6.968, 9.54], [13.058, 7.557, 6.94], [9.673, 12.804, 11.557], [13.224, 10.737, 5.297], [4.727, 8.302, 3.093], [7.553, 10.406, 4.24], [9.082, 4.206, 12.744], [12.967, 12.221, 2.282], [12.456, 0.738, 10.853], [12.994, 0.455, 7.598], [0.888, 10.583, 7.993], [4.492, 4.192, 9.736], [7.468, 3.141, 1.505], [4.46, 10.876, 0.377], [3.566, 2.418, 1.786], [9.862, 6.341, 11.441], [9.551, 1.776, 13.123], [10.758, 4.579, 2.63], [0.695, 11.011, 14.067], [0.113, 4.597, 4.862], [11.883, 2.041, 5.084], [2.538, 13.859, 1.352], [8.014, 10.56, 0.666], [4.204, 0.022, 7.865], [6.78, 10.568, 11.609], [12.82, 8.725, 0.143], [3.219, 5.639, 3.473], [5.108, 8.222, 9.362]], "Se": [[10.713, 8.055, 6.822], [7.713, 8.651, 12.533], [8.361, 8.196, 3.728], [1.923, 13.79, 7.328], [13.391, 10.095, 12.562], [3.232, 7.714, 8.014], [11.879, 1.289, 13.134], [2.053, 7.133, 11.832], [4.697, 10.243, 10.526], [2.763, 10.549, 13.048], [11.617, 2.032, 9.099], [2.417, 7.86, 3.049], [5.899, 6.289, 10.594], [3.763, 12.05, 2.293], [2.57, 4.535, 1.456], [7.876, 12.084, 2.656], [0.045, 8.594, 5.243], [6.461, 5.167, 6.829], [9.555, 5.55, 9.137], [6.998, 4.476, 13.895], [8.831, 0.04, 8.21], [11.46, 14.141, 5.684], [3.601, 1.045, 14.113], [8.38, 0.483, 11.543], [10.521, 8.507, 0.428], [14.104, 2.227, 5.847], [11.304, 10.473, 3.887], [2.529, 4.746, 5.504], [5.656, 2.483, 2.928], [11.956, 6.51, 3.44], [10.804, 4.905, 0.196], [13.357, 5.268, 7.042], [6.601, 2.885, 9.998], [2.193, 1.025, 3.178], [5.496, 8.807, 0.892], [7.859, 0.539, 4.779], [5.547, 6.128, 3.492], [0.279, 12.327, 4.156], [12.011, 2.602, 2.752], [7.041, 8.55, 8.047], [13.915, 8.445, 9.08], [8.741, 1.207, 1.024], [12.819, 11.362, 7.504], [12.22, 5.658, 11.148], [8.506, 4.482, 3.236], [6.243, 12.08, 13.498], [8.358, 11.461, 10.082], [1.024, 4.661, 9.445], [14.089, 6.753, 0.4], [14.129, 9.953, 1.793], [10.022, 11.706, 13.631], [10.333, 3.432, 6.28], [8.632, 11.111, 6.228], [0.375, 13.326, 0.35], [0.309, 3.556, 13.191], [11.816, 12.74, 10.529], [4.586, 2.09, 6.806], [5.435, 12.46, 7.051], [0.981, 11.524, 10.298], [3.828, 3.662, 12.073], [3.997, 14.268, 10.238], [0.569, 1.018, 10.955], [5.223, 9.965, 4.694]]}}, "structure_relaxed_by_dft": {"cubic_cell_side_angstrom": 14.303, "positions_angstrom": {"Ge": [[12.882, 5.321, 13.355], [10.624, 8.262, 4.408], [8.64, 1.837, 6.682], [7.406, 6.269, 8.675], [1.749, 13.634, 9.727], [6.679, 2.937, 7.679], [7.603, 13.231, 6.532], [10.279, 9.573, 12.482], [1.71, 4.745, 11.691], [1.492, 6.995, 9.518], [13.079, 7.607, 6.876], [9.654, 12.848, 11.558], [13.183, 10.818, 5.274], [4.748, 8.279, 3.099], [7.541, 10.417, 4.254], [9.105, 4.047, 12.779], [13.001, 12.197, 2.235], [12.471, 0.706, 10.923], [13.048, 0.479, 7.665], [0.847, 10.595, 7.954], [4.413, 4.187, 9.711], [7.512, 3.058, 1.549], [4.485, 10.905, 0.408], [3.634, 2.405, 1.726], [9.69, 6.282, 11.503], [9.591, 1.68, 13.264], [10.767, 4.569, 2.607], [0.741, 11.059, 14.09], [0.188, 4.559, 4.795], [11.89, 2.076, 5.121], [2.562, 13.866, 1.346], [7.977, 10.639, 0.714], [4.217, 14.286, 7.883], [6.835, 10.551, 11.673], [12.921, 8.729, 0.183], [3.289, 5.569, 3.374], [5.125, 8.226, 9.404]], "Se": [[10.732, 8.135, 6.772], [7.872, 8.658, 12.543], [8.384, 8.237, 3.645], [1.922, 13.836, 7.349], [13.458, 10.1, 12.603], [3.223, 7.784, 8.04], [11.92, 1.194, 13.228], [1.986, 7.158, 11.819], [4.742, 10.237, 10.586], [2.806, 10.646, 13.058], [11.63, 2.021, 9.18], [2.446, 7.79, 3.011], [5.886, 6.264, 10.602], [3.713, 12.023, 2.329], [2.686, 4.521, 1.315], [7.723, 12.147, 2.689], [0.038, 8.7, 5.204], [6.427, 5.168, 6.845], [9.571, 5.553, 9.16], [7.025, 4.356, 13.939], [8.781, 0.033, 8.253], [11.51, 14.184, 5.751], [3.671, 0.98, 14.106], [8.394, 0.516, 11.6], [10.63, 8.58, 0.474], [14.137, 2.247, 5.835], [11.302, 10.51, 3.802], [2.626, 4.6, 5.383], [5.668, 2.446, 2.961], [11.96, 6.48, 3.472], [10.746, 5.008, 0.202], [13.406, 5.322, 6.939], [6.556, 2.915, 10.028], [2.198, 1.069, 3.126], [5.521, 8.825, 0.901], [7.889, 0.554, 4.818], [5.606, 6.102, 3.421], [0.222, 12.421, 4.154], [12.055, 2.614, 2.779], [7.047, 8.542, 8.063], [13.897, 8.483, 9.039], [8.779, 1.094, 1.135], [12.78, 11.432, 7.488], [12.162, 6.076, 11.279], [8.529, 4.422, 3.27], [6.296, 12.108, 13.567], [8.355, 11.48, 10.104], [0.935, 4.692, 9.425], [14.143, 6.729, 0.453], [14.268, 9.968, 1.801], [9.978, 11.832, 13.69], [10.362, 3.462, 6.349], [8.663, 11.133, 6.214], [0.393, 13.377, 0.34], [0.156, 3.58, 13.125], [11.815, 12.726, 10.571], [4.627, 2.034, 6.797], [5.427, 12.437, 7.033], [0.972, 11.502, 10.28], [3.722, 3.628, 12.023], [4.01, 14.252, 10.256], [0.581, 0.972, 10.986], [5.215, 9.917, 4.727]]}}, "run_times": ["melt and quench on a learned NEP in LAMMPS, and an anneal on PET-MAD-S 1.6, 6 runs (100 atoms): 695 to 2,226 s each on 4 vCPUs (AMD EPYC, Intel Xeon).", "r²SCAN+rVV10 relaxation in VASP, 6 runs (100 atoms): 314 to 1,450 s each on 16 vCPUs (AMD EPYC, Intel Xeon).", "r²SCAN response to a field in VASP, 4 runs (100 atoms): 1,008 to 1,135 s each on 16 vCPUs (Intel Xeon).", "r²SCAN+rVV10 force constants in VASP, 4 runs (100 atoms): 441 to 494 s each on 16 vCPUs (AMD EPYC, Intel Xeon).", "r²SCAN+rVV10 elastic constants in VASP, 6 runs (100 atoms): 695 to 1,020 s each on 16 vCPUs (AMD EPYC, Intel Xeon).", "HSE06 levels in VASP, 4 runs (100 atoms): 159 to 249 s each on 16 vCPUs (AMD EPYC, Intel Xeon).", "r²SCAN optical spectrum in VASP, 4 runs (100 atoms): 367 to 663 s each on 16 vCPUs (AMD EPYC, Intel Xeon)."]}